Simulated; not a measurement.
{"formula": "YMnCoC2", "space_group": "I-4m2", "property": "Bader charges", "method": {"name": "r²SCAN, with Bader's analysis of the density", "program": "our DFT code", "known_error": "In our tests on over 100 crystals, our DFT code's and VASP's mean charges of an element differed by 0.01 e in the median, and by about 0.3 e at most, in perchlorates, where our DFT code's match a calculation with all the electrons."}, "notes": ["A Bader charge is not an oxidation state: in a salt it's usually smaller, and in an alloy it also counts how the atoms share the space.", "Our own script averages the atoms' charges, and gives any maximum of the density on a bond between two like atoms of a non-metal or metalloid to those atoms.", "Electrons between the atoms, as in an electride, count as an atom's unless the density has a maximum there.", "The remaining notes are on the crystal's structure and ground state.", "r²SCAN puts the magnetic metals Cr, Fe and Co too low in energy beside many of their compounds, so one that has been made can seem unstable, most of all where that element is among its competing phases.", "r²SCAN can give a metal moments that are too large, or that the real one lacks, and can choose the wrong order."], "values": {"mean_charges_e": {"Y": 1.73, "Mn": 0.75, "Co": 0.27, "C": -1.37}, "mean_basin_volumes_Å3": {"Y": 14.4, "Mn": 9.1, "Co": 9.8, "C": 12.0}}, "structure": {"cell": {"a": 3.431, "c": 9.714}, "sites": [["Y", "2a", 0, 0, 0], ["Mn", "2c", 0, 0.5, 0.25], ["Co", "2d", 0, 0.5, 0.75], ["C", "4e", 0, 0, 0.3426]], "relaxed_in": "r²SCAN", "starting_structure": "a guess, made by putting other elements into a known structure and scaling its cell"}, "ground_state": {"method": "r²SCAN", "program": "our DFT code", "energy_above_hull_meV_per_atom": 202, "magnetic_order": "antiferromagnetic"}, "run_times": {"this_property": ["Our DFT code, r²SCAN single point with Bader charges (10 atoms, 800 k-points, spin-polarised): 3.4 min on 4 vCPUs (AMD EPYC)."]}}